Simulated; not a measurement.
{"formula": "K2Pa2PuSe6", "space_group": "C2/m", "property": "orbital make-up of the electronic states", "method": {"name": "r²SCAN+rVV10, with Löwdin's projections of the states", "program": "our DFT code", "known_error": "In our tests on 61 crystals, our DFT code and VASP agreed within 0.05 eV on a centre and 1 point on a share nine times in ten, but another choice of orbitals often changes a share by 10 to 60% of itself, and typically moves a centre by 0.1 eV, or by 0.3 for an early metal's d and 0.7 for a metal's p."}, "notes": ["Our DFT code projects the states on free atoms' orbitals, made orthogonal by Löwdin's method, and our own script averages over energy, so counts and shares are approximate.", "A shell's centre is the mean energy of the middle 80% of its filled states, over all its element's atoms, and its marks are the means around their 10% and 90% points. Its count includes its share of the bonds, so a formally empty shell has one too.", "Energies are from the Fermi level, and states are counted down to −12 eV, or −17 for K 3p, Pa 6d, Pu 6d and Se 4p. A shell may have gaps between its marks, so its centre is a mean and needn't be a level. Weight in a distant band can pull a mark far out, and the centre too.", "In reality the 5f states of Pa and Pu are much changed by spin–orbit coupling and by correlation, which are left out, so their figures are only a rough guide.", "Densities of states are of both spins, and are converged to about 5%, except beside narrow peaks and in dips. Those at the Fermi level are averaged over about 0.1 eV, so beside a steep edge they take in its tail.", "The empty d shell of K isn't projected on, though those of Ca, Sr and Ba are. So the other atoms' figures take in part of that weight, and can read up to about a fifth higher than they would beside one of those three.", "The rest of the states lies in shells that aren't named, such as most elements' outer s, or in no orbital, as between the atoms. Most metals' empty p shells aren't projected on, so their neighbours' counts and shares take in part of that weight.", "The d shells of Pa and Pu are wide enough to take in part of the neighbours' states, so their weight in the filled states and at the Fermi level can be too high.", "These states are calculated without spin–orbit coupling, which would split Se 4p.", "The remaining notes are on the crystal's structure and ground state.", "Few compounds of Pa have been made, so a missing competing phase is likelier than usual.", "A partly filled 5f shell has several states in r²SCAN, and a calculation can end in one that is up to 0.1 eV per atom above the lowest, with another gap and another ranking of the magnetic orders.", "The ground state's moments on protactinium and plutonium are the spins alone, without the orbital moments that spin–orbit coupling brings. The real moments on protactinium and plutonium, and their order, may be quite different, or they may vanish.", "r²SCAN puts the filled 5f levels of protactinium and plutonium too high and the empty ones too low, which can close a gap, and then makes its magnetic order unreliable.", "r²SCAN+rVV10 can give a metal moments that are too large, or that the real one lacks, and can choose the wrong order."], "caution": "The crystal's structure or ground state is in some doubt; see the notes after the results.", "values": {"filled_shells": {"K 3p": {"electrons_per_atom": 6.0, "centre_eV": -15.25, "lower_mark_eV": -15.3, "upper_mark_eV": -15.1}, "Pa 6d": {"electrons_per_atom": 2.3, "centre_eV": null, "lower_mark_eV": null, "upper_mark_eV": -2.9}, "Pa 5f": {"electrons_per_atom": 1.8, "centre_eV": -1.36, "lower_mark_eV": -3.5, "upper_mark_eV": -0.2}, "Pu 6d": {"electrons_per_atom": 1.8, "centre_eV": null, "lower_mark_eV": null, "upper_mark_eV": -3.2}, "Pu 5f": {"electrons_per_atom": 5.6, "centre_eV": -0.77, "lower_mark_eV": -1.7, "upper_mark_eV": -0.2}, "Se 4p": {"electrons_per_atom": 4.6, "centre_eV": -3.66, "lower_mark_eV": -4.8, "upper_mark_eV": -2.8}}, "states_at_the_fermi_level_per_eV_per_atom": 0.36, "mean_states_per_eV_per_atom_in_ranges_from_the_fermi_level": {"−1.5 to 0 eV": 0.48, "−0.3 to 0 eV": 0.32, "0 to 0.3 eV": 0.59, "0 to 1.5 eV": 1.57}, "shares_at_the_fermi_level_percent": {"Pa 5f": 50, "Pu 5f": 28, "Pa 6d": 12, "Pu 6d": 4, "Se 4p": 3, "the rest": 2}, "states_at_the_fermi_level_per_eV_per_atom_of_its_element": {"Pa 6d": 0.24, "Pa 5f": 1.0, "Pu 6d": 0.17, "Pu 5f": 1.14, "Se 4p": 0.02}}, "structure": {"cell": {"a": 7.329, "b": 12.743, "c": 8.009, "beta": 107.43}, "sites": [["K", "4g", 0, 0.1647, 0], ["Pa", "4h", 0, 0.3346, 0.5], ["Pu", "2c", 0, 0, 0.5], ["Se", "4i", 0.2727, 0, 0.2908], ["Se", "8j", 0.2375, 0.1716, 0.707]], "relaxed_in": "r²SCAN+rVV10", "starting_structure": "a calculated one from the Alexandria database"}, "ground_state": {"method": "r²SCAN+rVV10", "program": "our DFT code", "energy_above_hull_meV_per_atom": 41, "magnetic_order": "ferromagnetic", "kind_of_order_is_decided_in_this_method": false}, "notes_on_the_results": {"notes": ["Part of Pa 6d lies far down, among the s bands, which pull its lower mark down to −13.7 eV, and can pull its centre too, which comes out at −5.12 eV, so neither is given as a value.", "Part of Pu 6d lies far down, among the s bands, which pull its lower mark down to −13.7 eV, and can pull its centre too, which comes out at −5.45 eV, so neither is given as a value.", "Within 1.5 eV of the Fermi level the density of states, per eV and atom and averaged over about 0.1 eV, is highest (3.16) at +1.20 eV. Unaveraged, it is under 0.002, as in a gap or a very light band, from about −2.53 to −1.18 eV.", "The remaining notes are on the crystal's structure and ground state.", "The magnetic order is undecided, since the lowest states are too close to rank with confidence."]}, "run_times": {"this_property": ["Our DFT code, r²SCAN+rVV10 single point with density of states (11 atoms, 180 k-points, 1,089-point k-mesh for the density of states, spin-polarised): 2.6 min on 16 vCPUs (AMD EPYC)."]}}